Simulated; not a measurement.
{"formula": "C14H12N4PbS2", "space_group": "Pc", "property": "surface energy and band edges", "of": {"face": "(3 0 -2)", "terminations": ["S, with C at 0.71 Å, N (out of CHN) at 1.24 Å, H at 2.24 Å, Pb at 2.79 Å, C at 3.04 Å, 3 H at 3.16 Å, CN (out of CHN) at 3.53 Å and S at 3.74 Å beneath it as cut", "H (out of CHN), with CH at 0.90 Å, H at 1.14 Å, CH at 1.41 Å, N at 1.51 Å, S at 1.60 Å, C2H at 2.18 Å, CH (out of CHN) at 2.39 Å, 4 C at 2.66 Å, CH2N at 3.03 Å, C at 3.20 Å and CHN at 3.74 Å beneath it as cut"]}, "method": {"name": "r²SCAN+rVV10 on a slab", "program": "dft"}, "notes": ["The cut isn't flat, but goes round some atoms.", "The cut breaks 1.0 Pb–N (2.69 Å) bonds per nm², for the two new faces together.", "The slab's two sides differ, so its energy and stress are their means, and any pair of numbers is in the order of the terminations.", "The slab is bare and stoichiometric. A learned potential (PET-OMat) chose its cut.", "The values leave out spin–orbit coupling.", "The remaining notes are on the crystal's structure and ground state.", "The gap in r²SCAN+rVV10 is typically 20 to 30% too narrow, by our tests."], "caution": "Some of these results are doubtful; see the notes after them.", "structure": {"cell": {"a": 11.221, "b": 5.608, "c": 14.122, "beta": 118.69}, "sites": [["Pb", "2a", 0.0051, 0.0929, 0.0067], ["C", "2a", 0.1537, 0.4352, 0.7065], ["C", "2a", 0.1479, 0.4552, 0.4426], ["C", "2a", 0.2519, 0.2956, 0.787], ["C", "2a", 0.313, 0.2977, 0.2152], ["C", "2a", 0.3873, 0.3678, 0.8361], ["C", "2a", 0.4176, 0.4244, 0.2974], ["C", "2a", 0.4933, 0.2362, 0.9318], ["C", "2a", 0.4833, 0.303, 0.0341], ["C", "2a", 0.5821, -0.0185, 0.1781], ["C", "2a", 0.5963, 0.195, 0.1337], ["C", "2a", 0.692, 0.1099, 0.7695], ["C", "2a", 0.7232, 0.3051, 0.1844], ["C", "2a", 0.8199, 0.4075, 0.5075], ["C", "2a", 0.828, 0.201, 0.2748], ["N", "2a", 0.0869, 0.3638, 0.9212], ["N", "2a", 0.1826, 0.3637, 0.1709], ["N", "2a", 0.8134, 0.0029, 0.8174], ["N", "2a", 0.8556, 0.4171, 0.9824], ["H", "2a", 0.0473, 0.3865, 0.6705], ["H", "2a", 0.2218, 0.1364, 0.8138], ["H", "2a", 0.3337, 0.1341, 0.1844], ["H", "2a", 0.3845, 0.2463, 0.0237], ["H", "2a", 0.4796, 0.0435, 0.9191], ["H", "2a", 0.5212, 0.3588, 0.3325], ["H", "2a", 0.4862, 0.1142, 0.6417], ["H", "2a", 0.4875, 0.4973, 0.0418], ["H", "2a", 0.5948, 0.2801, 0.9445], ["H", "2a", 0.6841, 0.2739, 0.8068], ["H", "2a", 0.7403, 0.4724, 0.1543], ["H", "2a", 0.9269, 0.2855, 0.3155], ["S", "2a", 0.2266, 0.2026, 0.4653], ["S", "2a", 0.7708, 0.1665, 0.5415]], "relaxed_in": "r²SCAN+rVV10", "starting_structure": "a measured one from the Crystallography Open Database", "slab": {"atoms": 330, "thickness_A": 18.7, "surface_cell": {"a": 5.61, "b": 37.23, "gamma": 90.0}}}, "values": {"mean_surface_energy_J_per_m2": null, "ionisation_energy_eV": null, "electron_affinity_eV": null}, "ground_state": {"method": "r²SCAN+rVV10", "program": "dft", "energy_above_hull_meV_per_atom": 222, "magnetic_order": "none"}, "notes_on_the_results": {"notes": ["As cut, the slab has an electric field inside, from a polar cut or from charge that passes between its sides, and it wasn't relaxed. Another termination of this face needn't have one. Such a field tilts a slab's levels, and makes its energy depend on its thickness. So its figures are unreliable, and none is given as a value.", "The remaining notes are on the crystal's structure and ground state.", "Its volume ends 6% smaller than in the measured structure from which it began. The calculation leaves out thermal and zero-point expansion."], "on_the_method": {"known_error": "None applies, since it gives no value."}}, "run_times": {"this_property": ["The learned potential PET-OMat, first guess at the structure, which DFT may not use (66 atoms): 35 s on 4 vCPUs (AMD EPYC).", "The learned potential PET-OMat, screening and relaxations of candidate slabs, 9 runs: from 8 s (at most 128 atoms) to 19 min (at most 200 atoms, 11 faces) on 16 vCPUs, summing to 48 min.", "r²SCAN+rVV10 single point, 13 runs: from 14 s (66 atoms, 28 k-points) to 2.1 min (330 atoms, 4 k-points, cell with vacuum) on 16 vCPUs (AMD EPYC), summing to 11 min.", "r²SCAN+rVV10 relaxation in a fixed cell, 2 runs (6 k-points, cell with vacuum): 76 s (132 atoms, 10 steps) and 3.6 min (198 atoms, 16 steps) on 16 vCPUs (AMD EPYC).", "r²SCAN+rVV10 single point with band energies, 3 runs: from 12 s (66 atoms, 12 k-points, bands at 1 k-point) to 2.3 min (198 atoms, 8 k-points, bands at 18 k-points, cell with vacuum) on 16 vCPUs (AMD EPYC), summing to 2.7 min.", "HSE06 single point (66 atoms, 8 k-points): 26 s on 32 vCPUs (AMD EPYC).", "HSE06 single point (132 atoms, 3 k-points, cell with vacuum): 1.9 min on 16 vCPUs (AMD EPYC).", "Together these used 19 vCPU-hours.", "These runs were for 5 cuts of its faces together."]}}